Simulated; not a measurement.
{"formula": "FePd6Sb", "space_group": "P4/mmm", "property": "Mössbauer parameters", "of": {"nucleus": "121Sb"}, "method": {"name": "r²SCAN", "program": "dft", "known_error": "In our tests its isomer shifts missed 16 measured ones by 0.5 mm/s on average, and its quadrupole couplings missed 83 measured ones of various elements, three of them Sb's, by 10% in the median."}, "notes": ["The parameters are for atoms at rest. Velocities are for the γ ray of 37.13 keV. The coupling is eQVzz, for the ground level's tabulated quadrupole moment Q of −543 mb (Stone, IAEA, INDC(NDS)-0833, 2021).", "The hyperfine field rests on the calculated magnetic order, leaves out its orbital and dipolar parts, and isn't given as a value. At Sb in Pd₂MnSb it was 15% too large (Phys. Rev. C 13, OSTI 7362589).", "The isomer shift is against InSb, from the density at the nucleus by a straight line that is fitted to the measured shifts of 16 sites. In our tests that line put InSb itself at +0.47 mm/s, and not at zero. How well it ranks similar crystals hasn't been tested.", "Spin–orbit coupling is left out, which can move the gradients at and beside Sb. In our tests it moved some heavy elements' by next to nothing, and Bi's in Bi₂Se₃ by over half.", "The gradients are those of the magnetic state, whose order, uneven filling of the orbitals or slight distortion can give a site a gradient or an asymmetry that the structure's symmetry forbids.", "The remaining notes are on the crystal's structure and ground state.", "r²SCAN puts the magnetic metals Cr, Fe and Co too low in energy beside many of their compounds, so one that has been made can seem unstable, most of all where that element is among its competing phases.", "r²SCAN can give a metal moments that are too large, or that the real one lacks, and can choose the wrong order."], "structure": {"cell": {"a": 3.955, "c": 7.827}, "sites": [["Fe", "1a", 0, 0, 0], ["Pd", "1c", 0.5, 0.5, 0], ["Pd", "1d", 0.5, 0.5, 0.5], ["Pd", "4i", 0, 0.5, 0.2392], ["Sb", "1b", 0, 0, 0.5]], "relaxed_in": "r²SCAN", "starting_structure": "a calculated one from the Alexandria database"}, "values": {"sites": {"Sb": {"isomer_shift_mm_per_s": 0.63, "quadrupole_coupling_mm_per_s": -0.65, "Vzz_1e21_V_per_m2": 1.48, "asymmetry": 0, "Vzz_axis": "along c", "contact_hyperfine_field_T": null}}}, "ground_state": {"method": "r²SCAN", "program": "dft", "energy_above_hull_meV_per_atom": 29, "magnetic_order": "antiferromagnetic"}, "notes_on_the_results": {"notes": ["At Sb the calculation gives a contact hyperfine field of zero.", "By Löwdin's projections, Sb's valence shell holds 1.62 s and 3.16 p electrons, of which the p orbital along the axis of Vzz holds 1.06 electrons, and the two across it 1.05 each on average. These counts move charge from anions to cations, so they compare only between sites with like neighbours, and to about 0.03 electron. In our tests an imbalance of under 0.2 electron followed the gradient poorly. In a few test crystals an s electron was worth about −19 mm/s of shift, and a p electron +1."]}, "run_times": {"this_property": ["r²SCAN single point with electric field gradients, 2 runs (16 atoms, spin-polarised): 50 s (392 k-points) and 73 s (768 k-points) on 16 vCPUs (AMD EPYC).", "r²SCAN single point (16 atoms, 392 k-points, spin-polarised): 62 s on 16 vCPUs (AMD EPYC).", "Together these used 49 vCPU-minutes."]}}